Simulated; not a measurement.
{"property": "XPS core-level shifts at a defect", "host": "orthorhombic Si₂N₂O", "formula": "Si2N2O", "space_group": "Cmc2_1", "defect": "Zn on a site of Si", "symbol": "Zn_Si(-2)", "charge": -2, "series": ["Core-level shifts of the host's atoms around a guest on a site of Si in orthorhombic Si₂N₂O"], "method": "Every value is calculated by DFT, and not measured, in the plane-wave PAW program VASP 6.6.1. The cell has 160 sites, on a lattice from r²SCAN in our DFT code, with one mean-value k-point, a cutoff of 410 eV, a finer grid for the density than usual and the PAW files N, O, Si_GW and Zn. The start is the lowest state of this charge in an earlier search of many sites, shapes and spins, in r²SCAN and HSE06. Its relaxation is in the meta-GGA r²SCAN, as a closed shell. That state's bonds, charges and core levels are used to choose at most three atoms, within 5.5 Å of the defect. On that structure, r²SCAN, the screened hybrid HSE06 and the GGA PBEsol give each one's binding energy as the difference of two total energies (ΔSCF), without and with a whole core hole. Its electron leaves the cell, the valence electrons relax, and the atoms and the other core electrons are held. The hole has no spin, and there is no spin–orbit coupling. Such an energy holds a constant of the PAW file, so only its shift is given, from a reference in the same supercell. Our own code aligns each cell with the perfect one by its far atoms' core levels, and takes out the potential of a charged defect's images, as Kumagai and Oba's point charges (Phys. Rev. B 89, 195205) in the crystal's calculated static permittivity. Bader charges are from critic2, with the smooth valence density summed in the whole density's basins, so they can differ from all-electron ones. The warm-ups start from neutral atoms' density, which in a charged cell draws a harmless warning from VASP's mixer (BRMIX).", "definitions": "A positive shift is to a higher binding energy. It's that between two peaks of one sample, with one Fermi level, in the limit of few defects. A defect that moves the Fermi level also moves all the peaks together, which isn't counted. A charged defect's own potential is counted, with no screening by free carriers or by a nearby defect of the other sign. The initial-state part is from the Kohn–Sham core level in the ground state, and the screening part is the rest, which is negative where the electrons screen the hole better than at the reference. The final state is the one that an SCF with a closed shell reached, and there are no satellites, widths or intensities. Few atoms lie beside a dilute defect, so a shift doesn't show that its peak could be seen. A small v is a vacancy.", "lab_check": "This method missed its lab check, whose mark was a mean miss of 25%. On 36 shifts of a host's atom with one or two known bonds changed, r²SCAN's mean miss was 0.63 eV, or 56% of the measured shifts' mean size (59% in HSE06 and 52% in PBEsol). Of the 34 that were measured at 0.3 eV or more, it gave 33 the right sign and 1 almost no shift, but it gave the smaller shift of Si–H in silicon the wrong sign. All are lines of O, C, Si, Ge or As, so no metal's line was checked, and none was measured at a lone defect in a bulk crystal. They are of the same bond at a surface, at an interface or in a film, where its strain, screening and charge differ. Our shift was too large in 13 of the 14 where our defect was charged (mostly O–H), and too small in 15 of the 22 where it was neutral. On 6 shifts between two forms of a guest, mostly in heavily doped or implanted samples, r²SCAN's mean miss was 2.55 eV (89%), with every sign right. Most of that miss is from two shifts in SiO₂ between forms of opposite charge, which it made about 2.5 times too large.", "known_error": "In our tests in r²SCAN, a cell about twice as large moved 35 shifts at 16 charged defects by a mean 0.02 eV (1.5% of their mean size) and at most 0.08, and 12 shifts at 6 neutral ones by a mean 0.04 eV (6%) and at most 0.15, at a deep defect in silicon. A cutoff of 600 eV with harder PAW files for the light elements moved 20 shifts by a mean 0.01 eV (0.7%). Like atoms' core levels in the perfect cells differ by up to 0.04 eV, and mostly by under 0.01, so a shift of under 0.1 eV means little. Searching 47 defects again, with three times the random moves, found a state that was over 0.1 eV lower at 5 of their 154 stable charges (3%), all in oxides.", "notes": ["Zn's own line isn't given, as this defect is the reference for Zn's other forms in this crystal.", "In our tests on a few gas molecules, the frozen core of this PAW file for Si made Si 2p shifts about 10% larger than all-electron ΔSCF's in PySCF with bonds to F or Cl, and about 20% with bonds to O."], "lines": [{"line": "N 1s", "atom": "N4", "which": "the N whose bonds the defect changes most, or one of several such, which is on or near a site of its own, 2.0 Å from the nearest part of the defect", "neighbours_in_r²SCAN": "2 Si at 1.65 Å and 1 Zn at 1.95 Å", "Bader_charge_in_r²SCAN_e": -2.2, "against": "the line of N in the perfect crystal", "shift_eV": {"r²SCAN": -2.81, "HSE06": -2.86, "PBEsol": -2.7}, "agreement_between_methods": "The three methods agree on the sign. They span 0.16 eV, or 6% of their mean size.", "parts_in_r²SCAN_eV": {"initial_state": -2.67, "screening": -0.14}, "alignment_and_images_included_in_r²SCAN_eV": -1.1, "reference_sites_in_r²SCAN": [{"neighbours": "3 Si at 1.72 to 1.73 Å", "Bader_charge_e": -2.33}]}, {"line": "O 1s", "atom": "O2", "which": "the O whose bonds the defect changes most, or one of several such, which is on or near a site of its own, 1.9 Å from the nearest part of the defect", "neighbours_in_r²SCAN": "1 Si at 1.56 Å and 1 Zn at 1.88 Å", "Bader_charge_in_r²SCAN_e": -1.52, "against": "the line of O in the perfect crystal", "shift_eV": {"r²SCAN": -3.45, "HSE06": -3.49, "PBEsol": -3.33}, "agreement_between_methods": "The three methods agree on the sign. They span 0.16 eV, or 5% of their mean size.", "parts_in_r²SCAN_eV": {"initial_state": -3.06, "screening": -0.39}, "alignment_and_images_included_in_r²SCAN_eV": -1.1, "reference_sites_in_r²SCAN": [{"neighbours": "2 Si at 1.63 Å", "Bader_charge_e": -1.65}]}, {"line": "Si 2p", "atom": "Si11", "which": "of the Si at and around the defect, the one with the largest initial-state shift, which is on or near a site of its own, 3.1 Å from the nearest part of the defect", "neighbours_in_r²SCAN": "1 O at 1.56 Å and 3 N at 1.75 Å", "Bader_charge_in_r²SCAN_e": 3.13, "against": "the line of Si in the perfect crystal", "shift_eV": {"r²SCAN": -1.97, "HSE06": -1.98, "PBEsol": -1.92}, "agreement_between_methods": "The three methods agree on the sign. They span 0.06 eV, or 3% of their mean size.", "parts_in_r²SCAN_eV": {"initial_state": -1.94, "screening": -0.03}, "alignment_and_images_included_in_r²SCAN_eV": -1.07, "reference_sites_in_r²SCAN": [{"neighbours": "1 O at 1.63 Å and 3 N at 1.72 to 1.73 Å", "Bader_charge_e": 3.15}]}], "structure_in_r²SCAN": {"shape": "One Zn lies on a 4-fold site of Si, with 1 O at 1.88 Å and 3 N at 1.93 to 1.95 Å.", "largest_force_eV_per_Å": 0.03, "triplet_above_the_closed_shell_at_this_structure_and_k_point_eV": 5.55, "nearest_and_most_shifted_atoms": {"columns": "atom, x, y and z (Å from the defect's middle), Bader charge (e), and initial-state shift (eV; N 1s, O 1s and Si 2p) from its own site in the perfect crystal, or for one of the defect's own atoms from its reference", "rows": ["Zn1 0.000 0.000 0.000 +1.22 –", "O2 1.729 0.564 0.492 -1.52 -3.06", "N3 -0.376 -0.192 -1.881 -2.19 -2.64", "N4 -0.385 -1.739 0.802 -2.20 -2.67", "N5 -1.249 1.263 0.813 -2.20 -2.63", "Si6 -1.343 1.022 -2.436 +3.15 -1.78", "Si7 -0.076 -1.728 2.418 +3.15 -1.78", "Si8 -0.066 -1.712 -2.444 +3.15 -1.74", "Si9 -1.411 1.046 2.438 +3.15 -1.79", "Si10 -1.435 2.700 0.015 +3.15 -1.74", "Si11 3.124 0.004 0.060 +3.13 -1.94", "Si12 -1.336 -2.832 0.019 +3.15 -1.72", "N13 -1.024 2.557 -1.673 -2.33 -1.38", "N14 -0.482 -0.218 3.192 -2.33 -1.39", "O15 1.507 -2.114 -2.203 -1.65 -1.32", "N16 -0.997 -2.974 -1.679 -2.33 -1.29"]}, "primitive_cell_Å": ["0.0000 0.0000 4.8559", "4.4423 2.7505 0.0000", "-4.4423 2.7505 0.0000"], "supercell_matrix": [[-2, 2, 1], [-2, -2, -1], [0, -2, 1]], "nearest_image_Å": 13.5}, "run_times": ["r²SCAN relaxation in VASP, with core levels and a triplet's single point (160 atoms): 1,323 s on 16 vCPUs (AMD EPYC).", "r²SCAN relaxation of the perfect cell in VASP, with core levels (160 atoms): 454 s on 16 vCPUs (Intel Xeon).", "r²SCAN single point in VASP, and its Bader charges in critic2, 2 runs (160 atoms): 450 to 451 s each on 16 vCPUs (AMD EPYC, Intel Xeon).", "r²SCAN single points without a core hole and with each, in VASP, from a semilocal warm-up, 4 runs (160 atoms): 270 to 979 s each on 16 vCPUs (AMD EPYC, Intel Xeon).", "HSE06 single point without a core hole, in VASP, from a semilocal warm-up, 2 runs (160 atoms): 656 to 911 s each on 16 vCPUs (AMD EPYC).", "HSE06 single point with a core hole, in VASP, from a semilocal warm-up, 6 runs (160 atoms): 735 to 1,045 s each on 16 vCPUs (AMD EPYC, Intel Xeon).", "PBEsol single points without a core hole and with each, in VASP, from a semilocal warm-up, 4 runs (160 atoms): 203 to 603 s each on 16 vCPUs (AMD EPYC).", "PBEsol single point without a core hole, in VASP, from a semilocal warm-up (160 atoms): 82 s on 16 vCPUs (Intel Xeon)."]}